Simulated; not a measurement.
{"formula": "CsTl2Mn3Cl9", "space_group": "R-3m", "property": "magnetocrystalline anisotropy and orbital moments", "method": {"name": "r²SCAN with spin–orbit coupling, in the projected form, by second variation", "program": "dft", "known_error": "On insulators with first-row d³ or high-spin d⁵ ions in our tests, it missed the measured anisotropy by up to 0.35 meV per magnetic atom. On eight of those in the DFT code, second variation missed by up to 0.13 meV, which was half of that crystal's measured value, and gave the wrong sign for one with a tiny anisotropy. r²SCAN has no unique form for spins that can tilt. On 60 random magnets with small cells, in the DFT code but with older PAW data and coarser k-meshes, the spin–orbit part in its multicollinear form, which we trust less, differed from the projected form's by a median of 21%, and had the other sign for 6. In the projected form, second variation came within 10% of self-consistent runs for 56 of the 58 of those that had both."}, "notes": ["In the calculated order, spins are opposed in all of the Mn1–Mn2 pairs at 3.07 Å. An element's sites are numbered as they come in the structure. The real crystal's pattern can be another.", "The anisotropy is for 0 K, and includes the dipolar energy. We haven't tested the orbital moments against measurements.", "The remaining notes are on the crystal's structure and ground state.", "In our tests on five chlorides and bromides, the gap in r²SCAN with a U was up to 1.5 eV too narrow.", "With spin–orbit coupling a gap in r²SCAN+U+rVV10 is usually too narrow, so it needn't be nearer the real one than the gap without.", "r²SCAN+U+rVV10 can choose the wrong magnetic order, or give one to a crystal that really has none."], "caution": "Some of these results are doubtful; see the notes after them.", "values": {"anisotropy_constant_MJ_per_m3": -0.11, "anisotropy_energy_meV_per_magnetic_atom": -0.091, "easy_plane_at_right_angles_to": "c", "direction_is_clear_of_the_known_error": false, "orbital_moments_μB": {"spins along c": {"Mn1": 0.005, "Mn2": 0.005}, "spins along a": {"Mn1": 0.005, "Mn2": 0.005}}}, "structure": {"cell": {"a": 7.066, "c": 26.971}, "sites": [["Cs", "3a", 0, 0, 0], ["Tl", "6c", 0, 0, 0.2206], ["Mn", "3b", 0, 0, 0.5], ["Mn", "6c", 0, 0, 0.386], ["Cl", "9e", 0.5, 0, 0], ["Cl", "18h", 0.1642, 0.8358, 0.5561]], "relaxed_in": "r²SCAN+U+rVV10 (U = 1.7 eV on Mn)", "starting_structure": "a calculated one, made by putting other elements into a structure from the Materials Project or the Crystallography Open Database and relaxing it with the learned potential PET-OMat"}, "ground_state": {"method": "r²SCAN+U+rVV10", "program": "dft", "energy_above_hull_meV_per_atom": 20, "magnetic_order": "antiferromagnetic"}, "notes_on_the_results": {"notes": ["Spin–orbit coupling is added to the collinear state by second variation. In r²SCAN the spin moments within atomic spheres are Mn1 ±4.40, Mn2 ±4.37 μB. This calculation leaves out the U, so its moments and gap differ from the ground state's. Without spin–orbit coupling, and on a rough k-mesh, the gap is about 3.3 eV.", "The spins come out lying in the plane at right angles to c. Along c they cost 0.091 meV per magnetic atom more, so K = −0.112 MJ/m³. In our tests on insulators semilocal functionals have missed by as much as this K, so which direction is easiest is in some doubt.", "In meV per magnetic atom, the energy along a less that along c is made of −0.018 from spin–orbit coupling in second variation and −0.073 from the dipolar fields between the atoms (without a sample's shape). Half the change in each element's spin–orbit energy is Cs +0.001, Tl +0.001, Mn −0.015, Cl −0.004. That splits what two elements cause together equally between them, and would add up to the first part if second order were exact.", "Orbital moments are means over a site's atoms, projected on orthogonalised (Löwdin) atomic orbitals, in second variation, and positive where parallel to the atom's spin.", "The dipolar part is summed over the spin density of the run without spin–orbit coupling. It leaves out each atom's field on itself, taking an atom to be all the points that lie nearest to it. With touching spheres as the atoms, it would be −0.074 meV per magnetic atom, in place of −0.073.", "In its projected form, r²SCAN sees the spin density only along the direction that is being tested, so a tilt of the spins away from that direction has no exchange field.", "The finest k-mesh has 128 points, with a smearing of 0.05 eV. The directions are compared by their free energies at that smearing. The PAW data and the cutoff, of 528 eV, are the defaults of the DFT code.", "The remaining notes are on the crystal's structure and ground state.", "The ground state's band edges weren't searched for again with spin–orbit coupling, so its gap with that may be too wide."]}, "run_times": {"this_property": ["r²SCAN single point (30 atoms, 16 k-points, spin-polarised): 11 s on 8 vCPUs (Intel Xeon).", "NumPy and SciPy, dipolar sum over the spin density: 16 s on 8 vCPUs (Intel Xeon).", "r²SCAN single point with force-theorem magnetic anisotropy, continued from the converged state, 2 runs (30 atoms, 16 k-points, spin-polarised): 45 s and 92 s (128-point k-mesh for the non-self-consistent bands) on 8 vCPUs (Intel Xeon).", "Together these used 22 vCPU-minutes."]}}